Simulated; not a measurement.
{"formula": "FePt2", "space_group": "I4/mmm", "property": "magnetic ground state among collinear orders", "method": {"name": "r²SCAN", "program": "dft", "known_error": "On metals of V to Ni other than oxides and halides in our tests, it told rightly whether a magnet has a net moment or is an antiferromagnet in 82 of 96, made strong magnets' net moments 14% too large on average, and gave moments to 13 of 22 that have no magnetic order. Its competing phases and elements may have used one too. Put on one zero, their energies agreed within 0.13 meV per atom in nine of ten, but about one magnetic run in fifty ended in another state."}, "notes": ["The moments are spins alone, and a site's is that within a sphere whose radius is about 0.4 of its atom's shortest bond.", "The values with spin–orbit coupling rest on a further run, with no atom moved and the spins started along c. All the others leave it out.", "Moments that are too large can reverse the polarisation's sign, as they do in iron.", "r²SCAN puts the magnetic metals Cr, Fe and Co too low in energy beside many of their compounds, so one that has been made can seem unstable, most of all where that element is among its competing phases.", "In our tests r²SCAN made most magnetic metals' net moments too large, a few by over half. A weak moment can be several times too large, and even a large one may not be real."], "caution": "Some of these results are doubtful; see the notes after them.", "values": {"magnetic_order": "ferromagnetic", "kind_of_order_is_decided_in_this_method": true, "net_moment_μB_per_formula_unit": 3.89, "magnetisation_T": 1.05, "site_moments_μB": {"Fe": 3.34, "Pt": 0.33}, "spin_polarisation_at_fermi_level_percent": -41, "with_spin_orbit": {"sizes_of_spin_moments_μB": {"Fe": 3.33, "Pt": 0.32}, "net_spin_moment_μB_per_formula_unit": 3.85}, "without_it_on_the_same_k_points": {"sizes_of_spin_moments_μB": {"Fe": 3.35, "Pt": 0.33}, "net_spin_moment_μB_per_formula_unit": 3.91}, "list_of_orders": [{"order": "parallel spins", "energy_meV_per_magnetic_atom": 0}, {"order": "spins opposed in none of the Fe–Fe pairs at 2.75 Å and all at 6.01 Å", "energy_meV_per_magnetic_atom": 14.2}, {"order": "spins opposed in 1/4 of the Fe–Fe pairs at 2.75 Å and 1/4 at 6.01 Å", "energy_meV_per_magnetic_atom": 65}, {"order": "spins opposed in all of the Fe–Fe pairs at 2.75 Å and half at 6.01 Å", "energy_meV_per_magnetic_atom": 117}]}, "structure": {"cell": {"a": 2.746, "c": 11.44}, "sites": [["Fe", "2a", 0, 0, 0], ["Pt", "4e", 0, 0, 0.3424]], "relaxed_in": "r²SCAN", "starting_structure": "a calculated one from the Alexandria database"}, "ground_state": {"method": "r²SCAN", "program": "dft", "energy_above_hull_meV_per_atom": 4}, "notes_on_the_results": {"notes": ["By their coarse meshes of k-points, the list's energies can be several meV off.", "The polarisation is averaged over about 0.1 eV, and is negative since it favours the minority spin.", "This is the lowest state found from nine collinear starts. The list's distances and energies, per Fe, are from rougher runs with fewer k-points, on the structure relaxed from parallel spins. With the two compared states relaxed and with the full k-points, the best other state lies 13.8 meV per Fe higher. The list leaves out further states, from +121 up."]}}